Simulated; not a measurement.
{"material": "amorphous ZrO₂ on Ga₂AsP", "family": "amorphous insulators on silicon, germanium and other cubic channels", "design": {"channel": "Ga2AsP", "host": "Zr", "guest": "Zr", "share": 0.3, "nitrogen": 0}, "what": "one periodic stack of amorphous ZrO₂ and Ga₂AsP(001), with two interfaces", "formula": "Ga48Zr40As20O92P20", "method": "A stack is periodic, with two abrupt interfaces on Ga₂AsP(001), and has no native oxide, interlayer, hydrogen or fixed charge. Both of the channel's faces end in Ga. The insulator has just enough extra anions to take the electrons of the faces' cut bonds. The channel is an unstrained, ordered cell of eight atoms, and not a random alloy. The insulator was melted and quenched between the faces by the learned potential PET-MAD, with every mass set to 25 u, under restraints that keep the channel whole, its back bonds free of anions, the anions apart and the film unpolarised. Then r²SCAN relaxed it for up to about eight steps at one k-point, with the channel's inner planes held, and lined up the two sides by the potentials at their atoms. The insulator's edges are medians over 6 cells of the glass alone, which PET-MAD quenched and r²SCAN relaxed. They are from PBE0 with 1/ε∞ of exact exchange, in one snapshot of PET-MAD's zero-point and 300 K vibrations. The channel's edges are HSE06's at r²SCAN's lattice, with the valence edge raised as spin–orbit coupling raises r²SCAN's. The code is our DFT code, but for the channel's lattice and spin–orbit shift and the glass's ε∞, which are VASP's.", "check_against_measurements": {"summary": "This method failed its check, against internal photoemission from one group on 12 channels and photoemission from seven groups on silicon. Between channels, a change in the insulator's conduction edge over the channel's valence edge was 0.68 eV off (root mean square), where 0.5 was allowed and predicting no change gives 0.70. A change of insulator was 0.69 eV off for electrons, against 0.64, and 0.87 for holes, against 0.92. Without silica, both were about twice as far off as predicting no change. Against internal photoemission, the conduction edges of insulators other than silica lay 0.5 eV too low on silicon, on average, and 0.5 eV too high on germanium. Barriers for holes were 0.7 eV too high on average, and Al₂O₃'s and HfO₂'s on silicon 0.9 to 2.3 eV too high. Nine of the alloy channels weren't compared, SiGe among them. The channel's gap, which the barrier for electrons subtracts, is unchecked, as are the density, the permittivity and the bonds.", "properties": {}}, "caveats": ["The potential feels no long-range field, and it sets where the ions near the interface end up, and so the interface's dipole. Melting eight pairs again in r²SCAN moved their mean barriers by up to 0.7 eV, and the standard errors leave that out.", "A stack has a gap if r²SCAN gives it over 0.3 eV at its one k-point. The others are averaged in, and the mean is unsound if they are the majority.", "By our own rule, a cell is partly crystallised if its cations' strongest Bragg peak is over half a perfect crystal's. Glassy ones have 0.15 to 0.4 of it, and some lie between.", "The hybrid's gaps of these glasses can miss those of real films by about 2 eV either way. Silica's is 9.9 eV against a measured 8.9 (Afanas'ev and Stesmans, 2000)."], "this_stack": {"electron_barrier_ev": 1.209, "hole_barrier_ev": 2.424, "r2scan_gap_at_one_k_point_ev": 1.851}, "mean_of_all_stacks": {"electron_barrier_ev": 1.178, "hole_barrier_ev": 2.454, "percent_with_a_gap": 100.0}, "partly_crystallised": false, "strongest_bragg_peak_of_the_cations": 0.249, "mean_atom_of_the_channel_faces": {"bonds_to_insulator_anions": 2.0, "bonds_to_insulator_cations": 0.0, "bonds_along_the_face": 0.0, "share_with_under_four_bonds": 0.062}, "largest_force_left_ev_angstrom": 0.102, "quench_ps": 13.8, "structure_from_learned_potential": {"lattice_angstrom": [[11.115, 0.0, 0.0], [0.0, 11.115, 0.0], [0.0, 0.0, 30.135]], "sites_fractional": [["Ga", 0.0266, 0.9233, 0.473], ["Ga", 0.2491, 0.3156, 0.4685], ["Ga", 0.0108, 0.5221, 0.4542], ["Ga", 0.254, 0.7238, 0.4596], ["Ga", 0.5074, 0.0319, 0.4673], ["Ga", 0.738, 0.2358, 0.4551], ["Ga", 0.5007, 0.4843, 0.4557], ["Ga", 0.7411, 0.7851, 0.4732], ["P", 0.1185, 0.383, 0.4122], ["As", 0.3586, 0.1419, 0.4243], ["P", 0.1375, 0.8575, 0.4132], ["As", 0.3888, 0.6235, 0.4099], ["P", 0.6257, 0.3671, 0.4111], ["As", 0.893, 0.1064, 0.4235], ["P", 0.622, 0.8922, 0.4202], ["As", 0.8537, 0.6356, 0.4177], ["Ga", 0.9997, 0.2421, 0.371], ["Ga", 0.2475, 0.0058, 0.3717], ["Ga", 0.9974, 0.7444, 0.3693], ["Ga", 0.2475, 0.5033, 0.3671], ["Ga", 0.4961, 0.244, 0.3697], ["Ga", 0.7531, 0.0041, 0.3718], ["Ga", 0.5123, 0.7593, 0.3693], ["Ga", 0.7455, 0.5009, 0.3686], ["P", 0.125, 0.125, 0.3227], ["As", 0.375, 0.375, 0.3227], ["P", 0.125, 0.625, 0.3227], ["As", 0.375, 0.875, 0.3227], ["P", 0.625, 0.125, 0.3227], ["As", 0.875, 0.375, 0.3227], ["P", 0.625, 0.625, 0.3227], ["As", 0.875, 0.875, 0.3227], ["Ga", 0.0044, 0.0, 0.2766], ["Ga", 0.2456, 0.25, 0.2766], ["Ga", 0.0044, 0.5, 0.2766], ["Ga", 0.2456, 0.75, 0.2766], ["Ga", 0.5044, 0.0, 0.2766], ["Ga", 0.7456, 0.25, 0.2766], ["Ga", 0.5044, 0.5, 0.2766], ["Ga", 0.7456, 0.75, 0.2766], ["P", 0.125, 0.375, 0.2305], ["As", 0.375, 0.125, 0.2305], ["P", 0.125, 0.875, 0.2305], ["As", 0.375, 0.625, 0.2305], ["P", 0.625, 0.375, 0.2305], ["As", 0.875, 0.125, 0.2305], ["P", 0.625, 0.875, 0.2305], ["As", 0.875, 0.625, 0.2305], ["Ga", 0.0044, 0.25, 0.1844], ["Ga", 0.2456, 0.0, 0.1844], ["Ga", 0.0044, 0.75, 0.1844], ["Ga", 0.2456, 0.5, 0.1844], ["Ga", 0.5044, 0.25, 0.1844], ["Ga", 0.7456, 0.0, 0.1844], ["Ga", 0.5044, 0.75, 0.1844], ["Ga", 0.7456, 0.5, 0.1844], ["P", 0.125, 0.125, 0.1383], ["As", 0.375, 0.375, 0.1383], ["P", 0.125, 0.625, 0.1383], ["As", 0.375, 0.875, 0.1383], ["P", 0.625, 0.125, 0.1383], ["As", 0.875, 0.375, 0.1383], ["P", 0.625, 0.625, 0.1383], ["As", 0.875, 0.875, 0.1383], ["Ga", 0.0024, 0.0067, 0.0912], ["Ga", 0.2492, 0.2464, 0.0926], ["Ga", 0.0092, 0.4965, 0.0904], ["Ga", 0.2504, 0.7472, 0.0929], ["Ga", 0.5087, 0.9989, 0.0907], ["Ga", 0.7445, 0.2525, 0.0919], ["Ga", 0.5019, 0.5044, 0.0907], ["Ga", 0.7487, 0.7464, 0.091], ["P", 0.1438, 0.3784, 0.0445], ["As", 0.3815, 0.1266, 0.0447], ["P", 0.1379, 0.8809, 0.0499], ["As", 0.3805, 0.6394, 0.0418], ["P", 0.6224, 0.3742, 0.0466], ["As", 0.8791, 0.1414, 0.0425], ["P", 0.6351, 0.8781, 0.0425], ["As", 0.8774, 0.6189, 0.0425], ["Ga", 0.0376, 0.2449, 0.9991], ["Ga", 0.247, 0.007, 0.0001], ["Ga", 0.0022, 0.7715, 0.0092], ["Ga", 0.2837, 0.4867, 0.9961], ["Ga", 0.4888, 0.2688, 0.9967], ["Ga", 0.7773, 0.9891, 0.9992], ["Ga", 0.5255, 0.7524, 0.9932], ["Ga", 0.7277, 0.5082, 0.9984], ["Zr", 0.0497, 0.8795, 0.744], ["Zr", 0.7487, 0.8455, 0.7951], ["Zr", 0.4763, 0.1826, 0.8835], ["O", 0.14, 0.4564, 0.7727], ["O", 0.3131, 0.4367, 0.7122], ["O", 0.3205, 0.0261, 0.6021], ["O", 0.8685, 0.8954, 0.7478], ["O", 0.6605, 0.7626, 0.8517], ["O", 0.4535, 0.8011, 0.5904], ["O", 0.604, 0.6147, 0.9748], ["O", 0.5009, 0.8208, 0.6947], ["O", 0.7391, 0.7473, 0.6941], ["O", 0.0822, 0.6919, 0.7623], ["Zr", 0.6932, 0.3633, 0.8352], ["Zr", 0.7817, 0.697, 0.6271], ["Zr", 0.6495, 0.8976, 0.9004], ["Zr", 0.8167, 0.6398, 0.8718], ["O", 0.9756, 0.4069, 0.6075], ["O", 0.4506, 0.9603, 0.5193], ["O", 0.7338, 0.1049, 0.7252], ["Zr", 0.9825, 0.5507, 0.7879], ["O", 0.5049, 0.1777, 0.9464], ["Zr", 0.1699, 0.9898, 0.6482], ["O", 0.6099, 0.7217, 0.7702], ["Zr", 0.5185, 0.6329, 0.8273], ["O", 0.0607, 0.9915, 0.8005], ["O", 0.1063, 0.4776, 0.8583], ["O", 0.9478, 0.5084, 0.5106], ["Zr", 0.5654, 0.1407, 0.751], ["O", 0.6191, 0.9417, 0.7602], ["O", 0.5197, 0.0064, 0.8755], ["O", 0.7457, 0.9995, 0.5463], ["O", 0.4471, 0.5956, 0.8861], ["O", 0.7555, 0.9994, 0.9379], ["Zr", 0.96, 0.3706, 0.8877], ["Zr", 0.2325, 0.594, 0.7349], ["Zr", 0.4691, 0.6868, 0.6561], ["O", 0.8251, 0.2956, 0.6733], ["O", 0.6998, 0.3511, 0.5893], ["O", 0.6949, 0.8773, 0.6232], ["O", 0.8564, 0.1724, 0.5807], ["Zr", 0.4465, 0.8458, 0.7617], ["O", 0.5032, 0.8291, 0.9371], ["O", 0.6216, 0.3209, 0.7231], ["O", 0.7622, 0.5231, 0.6651], ["O", 0.9102, 0.8064, 0.588], ["Zr", 0.9083, 0.159, 0.7095], ["O", 0.1957, 0.5378, 0.9501], ["O", 0.2044, 0.83, 0.6079], ["O", 0.5944, 0.2197, 0.8121], ["O", 0.4194, 0.4078, 0.9696], ["Zr", 0.2934, 0.8901, 0.5546], ["Zr", 0.5903, 0.9208, 0.5668], ["O", 0.301, 0.2461, 0.8803], ["O", 0.1425, 0.9152, 0.5169], ["O", 0.7838, 0.7662, 0.9207], ["O", 0.1751, 0.3586, 0.5215], ["O", 0.0301, 0.2802, 0.939], ["O", 0.4205, 0.0294, 0.777], ["O", 0.7182, 0.43, 0.9458], ["O", 0.9128, 0.8988, 0.9869], ["O", 0.3876, 0.6404, 0.7673], ["Zr", 0.7098, 0.5966, 0.7321], ["O", 0.5473, 0.5459, 0.6974], ["O", 0.1427, 0.1251, 0.9789], ["O", 0.6176, 0.4902, 0.7857], ["O", 0.8346, 0.678, 0.7986], ["O", 0.2668, 0.1515, 0.6706], ["O", 0.3329, 0.7209, 0.5159], ["Zr", 0.223, 0.3556, 0.8275], ["Zr", 0.8775, 0.9973, 0.5981], ["O", 0.0533, 0.758, 0.9509], ["O", 0.8277, 0.2525, 0.8635], ["O", 0.3747, 0.5431, 0.5755], ["Zr", 0.4723, 0.4144, 0.7463], ["O", 0.2962, 0.6712, 0.6738], ["O", 0.1144, 0.5374, 0.6839], ["O", 0.0513, 0.0357, 0.6071], ["O", 0.975, 0.7425, 0.8693], ["O", 0.8029, 0.9606, 0.8463], ["O", 0.5413, 0.0546, 0.683], ["O", 0.4347, 0.8058, 0.8289], ["O", 0.9457, 0.6397, 0.6484], ["O", 0.4949, 0.3045, 0.6405], ["O", 0.4142, 0.2423, 0.7354], ["O", 0.7902, 0.3023, 0.5079], ["O", 0.5616, 0.0993, 0.588], ["Zr", 0.6974, 0.1854, 0.5522], ["O", 0.1314, 0.6224, 0.4826], ["Zr", 0.6598, 0.3701, 0.6583], ["O", 0.2673, 0.018, 0.8586], ["O", 0.8672, 0.4654, 0.8333], ["Zr", 0.8598, 0.4082, 0.5597], ["Zr", 0.9634, 0.682, 0.5415], ["O", 0.6609, 0.5347, 0.8664], ["Zr", 0.9307, 0.1057, 0.8329], ["O", 0.0461, 0.2986, 0.6999], ["Zr", 0.5105, 0.6428, 0.5498], ["Zr", 0.1208, 0.6852, 0.6408], ["Zr", 0.9496, 0.4498, 0.6708], ["Zr", 0.1611, 0.1283, 0.9097], ["O", 0.6026, 0.6332, 0.6102], ["O", 0.3801, 0.4169, 0.808], ["O", 0.9049, 0.8147, 0.4933], ["O", 0.9339, 0.5393, 0.9129], ["Zr", 0.2417, 0.0379, 0.7939], ["O", 0.644, 0.7794, 0.5246], ["O", 0.0176, 0.0262, 0.8948], ["O", 0.0697, 0.0471, 0.7093], ["O", 0.6191, 0.1468, 0.4873], ["O", 0.8235, 0.5925, 0.5703], ["O", 0.2509, 0.8848, 0.7556], ["Zr", 0.1117, 0.6312, 0.906], ["Zr", 0.5499, 0.4905, 0.925], ["Zr", 0.2214, 0.278, 0.7157], ["O", 0.0721, 0.2318, 0.855], ["O", 0.2362, 0.7502, 0.8859], ["Zr", 0.9343, 0.8724, 0.9181], ["O", 0.2095, 0.2161, 0.7798], ["O", 0.88, 0.5068, 0.7379], ["Zr", 0.3568, 0.8721, 0.8903], ["O", 0.5663, 0.3392, 0.8835], ["O", 0.1134, 0.6223, 0.5738], ["O", 0.9099, 0.1835, 0.7761], ["O", 0.5809, 0.5499, 0.5017], ["O", 0.848, 0.0174, 0.6633], ["Zr", 0.2369, 0.5215, 0.5344], ["O", 0.0926, 0.833, 0.6801], ["Zr", 0.6951, 0.9414, 0.6922], ["O", 0.3586, 0.4374, 0.4829], ["O", 0.2775, 0.9825, 0.9398], ["Zr", 0.4387, 0.1397, 0.6393]]}, "structure_after_r2scan": {"lattice_angstrom": [[11.115, 0.0, 0.0], [0.0, 11.115, 0.0], [0.0, 0.0, 30.135]], "sites_fractional": [["Ga", 0.0178, 0.9215, 0.4724], ["Ga", 0.2463, 0.3166, 0.4704], ["Ga", 0.0055, 0.5196, 0.4544], ["Ga", 0.247, 0.7193, 0.4594], ["Ga", 0.5002, 0.0268, 0.4659], ["Ga", 0.7335, 0.2288, 0.4554], ["Ga", 0.4992, 0.4776, 0.4571], ["Ga", 0.7349, 0.7822, 0.4711], ["P", 0.1176, 0.382, 0.4129], ["As", 0.3544, 0.1423, 0.4241], ["P", 0.1345, 0.857, 0.4133], ["As", 0.3885, 0.6212, 0.4115], ["P", 0.6248, 0.3641, 0.4115], ["As", 0.8916, 0.1037, 0.424], ["P", 0.6185, 0.8912, 0.4186], ["As", 0.8515, 0.6348, 0.417], ["Ga", 0.9997, 0.2413, 0.3713], ["Ga", 0.2459, 0.0045, 0.3716], ["Ga", 0.9969, 0.7438, 0.369], ["Ga", 0.2469, 0.5023, 0.3678], ["Ga", 0.4948, 0.2424, 0.3697], ["Ga", 0.7515, 0.003, 0.3715], ["Ga", 0.5103, 0.7569, 0.3692], ["Ga", 0.7432, 0.4991, 0.3685], ["P", 0.125, 0.125, 0.3227], ["As", 0.375, 0.375, 0.3227], ["P", 0.125, 0.625, 0.3227], ["As", 0.375, 0.875, 0.3227], ["P", 0.625, 0.125, 0.3227], ["As", 0.875, 0.375, 0.3227], ["P", 0.625, 0.625, 0.3227], ["As", 0.875, 0.875, 0.3227], ["Ga", 0.0044, 0.0, 0.2766], ["Ga", 0.2456, 0.25, 0.2766], ["Ga", 0.0044, 0.5, 0.2766], ["Ga", 0.2456, 0.75, 0.2766], ["Ga", 0.5044, 0.0, 0.2766], ["Ga", 0.7456, 0.25, 0.2766], ["Ga", 0.5044, 0.5, 0.2766], ["Ga", 0.7456, 0.75, 0.2766], ["P", 0.125, 0.375, 0.2305], ["As", 0.375, 0.125, 0.2305], ["P", 0.125, 0.875, 0.2305], ["As", 0.375, 0.625, 0.2305], ["P", 0.625, 0.375, 0.2305], ["As", 0.875, 0.125, 0.2305], ["P", 0.625, 0.875, 0.2305], ["As", 0.875, 0.625, 0.2305], ["Ga", 0.0044, 0.25, 0.1844], ["Ga", 0.2456, 0.0, 0.1844], ["Ga", 0.0044, 0.75, 0.1844], ["Ga", 0.2456, 0.5, 0.1844], ["Ga", 0.5044, 0.25, 0.1844], ["Ga", 0.7456, 0.0, 0.1844], ["Ga", 0.5044, 0.75, 0.1844], ["Ga", 0.7456, 0.5, 0.1844], ["P", 0.125, 0.125, 0.1383], ["As", 0.375, 0.375, 0.1383], ["P", 0.125, 0.625, 0.1383], ["As", 0.375, 0.875, 0.1383], ["P", 0.625, 0.125, 0.1383], ["As", 0.875, 0.375, 0.1383], ["P", 0.625, 0.625, 0.1383], ["As", 0.875, 0.875, 0.1383], ["Ga", 0.0021, 0.0059, 0.0915], ["Ga", 0.2486, 0.2446, 0.0926], ["Ga", 0.0081, 0.4962, 0.0906], ["Ga", 0.2505, 0.7464, 0.093], ["Ga", 0.5078, 0.9983, 0.0907], ["Ga", 0.7439, 0.252, 0.0917], ["Ga", 0.5028, 0.5035, 0.0906], ["Ga", 0.7473, 0.7452, 0.0906], ["P", 0.1395, 0.3743, 0.0453], ["As", 0.3777, 0.1226, 0.0444], ["P", 0.135, 0.8787, 0.0503], ["As", 0.3796, 0.6359, 0.0422], ["P", 0.6194, 0.3708, 0.0459], ["As", 0.8758, 0.1366, 0.0429], ["P", 0.6294, 0.8741, 0.0427], ["As", 0.8719, 0.6131, 0.0423], ["Ga", 0.0317, 0.2406, 0.9997], ["Ga", 0.241, 0.0033, 0.9994], ["Ga", 0.9973, 0.7672, 0.0111], ["Ga", 0.2788, 0.4828, 0.9983], ["Ga", 0.4824, 0.2657, 0.9965], ["Ga", 0.7702, 0.9852, 0.9996], ["Ga", 0.5211, 0.7473, 0.992], ["Ga", 0.7221, 0.5029, 0.9963], ["Zr", 0.0276, 0.8711, 0.7432], ["Zr", 0.7251, 0.8386, 0.7944], ["Zr", 0.4599, 0.1768, 0.8834], ["O", 0.1124, 0.4586, 0.7801], ["O", 0.2772, 0.4179, 0.7155], ["O", 0.3008, 0.0195, 0.598], ["O", 0.8456, 0.885, 0.7464], ["O", 0.6411, 0.7581, 0.8515], ["O", 0.4426, 0.7989, 0.5889], ["O", 0.5987, 0.6087, 0.9735], ["O", 0.4636, 0.7996, 0.6923], ["O", 0.7134, 0.7391, 0.6921], ["O", 0.0569, 0.6876, 0.7598], ["Zr", 0.677, 0.3556, 0.8331], ["Zr", 0.763, 0.6906, 0.6255], ["Zr", 0.6385, 0.8969, 0.8994], ["Zr", 0.8045, 0.6356, 0.8724], ["O", 0.9445, 0.4033, 0.6055], ["O", 0.4384, 0.9512, 0.5167], ["O", 0.7148, 0.0975, 0.7248], ["Zr", 0.9485, 0.5489, 0.7828], ["O", 0.4914, 0.174, 0.946], ["Zr", 0.1523, 0.9796, 0.6465], ["O", 0.5898, 0.7121, 0.7691], ["Zr", 0.5019, 0.6251, 0.8264], ["O", 0.0394, 0.9804, 0.7997], ["O", 0.1032, 0.455, 0.869], ["O", 0.9353, 0.5074, 0.5096], ["Zr", 0.5444, 0.1299, 0.7494], ["O", 0.5968, 0.9307, 0.757], ["O", 0.5029, 0.0011, 0.8753], ["O", 0.7353, 0.9899, 0.5439], ["O", 0.4366, 0.59, 0.8865], ["O", 0.7447, 0.9933, 0.9386], ["Zr", 0.9429, 0.3634, 0.8894], ["Zr", 0.2065, 0.5812, 0.7364], ["Zr", 0.4346, 0.6727, 0.6496], ["O", 0.8009, 0.2874, 0.6736], ["O", 0.678, 0.3438, 0.5871], ["O", 0.687, 0.8739, 0.6208], ["O", 0.8312, 0.1584, 0.5875], ["Zr", 0.4233, 0.834, 0.7591], ["O", 0.4935, 0.8253, 0.9368], ["O", 0.5942, 0.3124, 0.7209], ["O", 0.7341, 0.514, 0.6609], ["O", 0.9043, 0.7972, 0.5885], ["Zr", 0.8893, 0.1519, 0.7089], ["O", 0.1834, 0.5381, 0.9555], ["O", 0.1972, 0.8178, 0.6096], ["O", 0.5783, 0.2127, 0.8093], ["O", 0.4127, 0.4051, 0.97], ["Zr", 0.282, 0.8803, 0.5546], ["Zr", 0.5785, 0.9135, 0.5633], ["O", 0.283, 0.2314, 0.8812], ["O", 0.1309, 0.8986, 0.5169], ["O", 0.7698, 0.7626, 0.9204], ["O", 0.1719, 0.3614, 0.5232], ["O", 0.01, 0.2714, 0.9402], ["O", 0.399, 0.0174, 0.7743], ["O", 0.71, 0.4217, 0.9441], ["O", 0.9039, 0.892, 0.9889], ["O", 0.366, 0.6209, 0.7679], ["Zr", 0.6712, 0.5864, 0.7266], ["O", 0.5161, 0.5322, 0.6932], ["O", 0.1381, 0.1233, 0.9789], ["O", 0.5925, 0.481, 0.7837], ["O", 0.8234, 0.6796, 0.8028], ["O", 0.2524, 0.1345, 0.6684], ["O", 0.3259, 0.7073, 0.5159], ["Zr", 0.1999, 0.3435, 0.8284], ["Zr", 0.8597, 0.9846, 0.5987], ["O", 0.0442, 0.7507, 0.9528], ["O", 0.8099, 0.246, 0.8619], ["O", 0.3633, 0.5525, 0.5809], ["Zr", 0.4432, 0.4013, 0.7464], ["O", 0.267, 0.6506, 0.6739], ["O", 0.0809, 0.5313, 0.6874], ["O", 0.0346, 0.0248, 0.6055], ["O", 0.965, 0.7359, 0.8722], ["O", 0.7777, 0.9588, 0.844], ["O", 0.5259, 0.0429, 0.6801], ["O", 0.4147, 0.7959, 0.827], ["O", 0.9218, 0.6287, 0.6477], ["O", 0.4724, 0.2917, 0.6379], ["O", 0.3907, 0.2283, 0.7339], ["O", 0.7865, 0.2908, 0.5091], ["O", 0.5461, 0.0891, 0.5851], ["Zr", 0.686, 0.1775, 0.5524], ["O", 0.1236, 0.6202, 0.4834], ["Zr", 0.6354, 0.3587, 0.6563], ["O", 0.2469, 0.0023, 0.858], ["O", 0.8576, 0.4593, 0.8326], ["Zr", 0.832, 0.4169, 0.557], ["Zr", 0.9544, 0.6815, 0.5396], ["O", 0.6492, 0.5283, 0.8643], ["Zr", 0.9119, 0.0987, 0.8327], ["O", 0.0242, 0.292, 0.6987], ["Zr", 0.5039, 0.636, 0.5475], ["Zr", 0.0979, 0.6774, 0.6418], ["Zr", 0.9229, 0.4404, 0.6694], ["Zr", 0.1454, 0.1168, 0.9094], ["O", 0.5865, 0.6305, 0.6079], ["O", 0.3598, 0.3952, 0.8086], ["O", 0.8958, 0.8139, 0.4925], ["O", 0.9186, 0.5336, 0.9135], ["Zr", 0.2216, 0.0235, 0.7939], ["O", 0.6298, 0.7716, 0.5207], ["O", 0.9994, 0.0165, 0.895], ["O", 0.0581, 0.044, 0.7096], ["O", 0.6116, 0.1415, 0.4862], ["O", 0.8041, 0.5986, 0.5659], ["O", 0.2297, 0.8707, 0.755], ["Zr", 0.1004, 0.6193, 0.9082], ["Zr", 0.5407, 0.4838, 0.9238], ["Zr", 0.1977, 0.2518, 0.7148], ["O", 0.0523, 0.2202, 0.8554], ["O", 0.2249, 0.7379, 0.8876], ["Zr", 0.9247, 0.8624, 0.9203], ["O", 0.1875, 0.2022, 0.7799], ["O", 0.8411, 0.5027, 0.7349], ["Zr", 0.3435, 0.8616, 0.8897], ["O", 0.5521, 0.3328, 0.8817], ["O", 0.0985, 0.6151, 0.5746], ["O", 0.8925, 0.1744, 0.7753], ["O", 0.5823, 0.5305, 0.5051], ["O", 0.8376, 0.0053, 0.665], ["Zr", 0.2292, 0.5248, 0.5366], ["O", 0.0673, 0.8279, 0.6784], ["Zr", 0.682, 0.9344, 0.6912], ["O", 0.3574, 0.435, 0.4853], ["O", 0.2644, 0.9737, 0.9393], ["Zr", 0.4219, 0.1261, 0.636]]}, "definitions": "The barrier for holes is the channel's valence edge less the insulator's, and that for electrons is the insulator's conduction edge less the channel's. By our own rule, the glass's valence edge passes over one filled level for every 20 anions, which in oxides usually puts it 0.2 to 0.7 eV under the highest, and with nitrogen can put it further. Its conduction edge passes over up to as many empty levels that are spread over fewer than ten atoms.", "run_times": ["r²SCAN and HSE06 on the channel's crystal in our DFT code (8 atoms): 49 s on 16 vCPUs (AMD EPYC).", "melt, quench and vibrations of the glass with PET-MAD, 6 runs (99 atoms): 888 to 1,535 s each on 4 vCPUs (AMD EPYC, Intel Xeon).", "r²SCAN relaxation of the glass in our DFT code, 6 runs (99 atoms): 70 to 394 s each on 16 vCPUs (AMD EPYC, Intel Xeon).", "levels of the glass in our DFT code, once with HSE06 and twice with dielectric-dependent PBE0, 6 runs (99 atoms): 195 to 486 s each on 16 vCPUs (AMD EPYC, Intel Xeon).", "melt and quench of the insulator on the channel with PET-MAD, 10 runs (220 atoms): 690 to 1,530 s each on 16 vCPUs (AMD EPYC, Intel Xeon).", "r²SCAN relaxation of the stack in our DFT code, 10 runs (220 atoms): 178 to 397 s each on 16 vCPUs (AMD EPYC, Intel Xeon)."]}